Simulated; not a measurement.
{"formula": "SrBi2Al2O7", "space_group": "R32", "property": "elastic stiffness", "method": {"name": "r²SCAN, from the stresses under strains of about 1% with the atoms relaxed, at 0 K", "program": "dft", "known_error": "In our tests of r²SCAN on semiconductors and insulators without moments, the bulk modulus was typically 6% from the measured one (167 crystals), and the shear modulus 4%, mostly too high (57)."}, "notes": ["The constants are the independent ones, in Voigt's notation, with x along a and y in the plane of a and b.", "The first three moduli are a polycrystal's, as Hill's means of Reuss's and Voigt's bounds, and they give the sound speeds and the Debye temperature. The hydrostatic bulk modulus is a single crystal's, in the limit of zero pressure. The minimum conductivity is Cahill's estimate of what vibrations alone would carry in the same solid fully disordered, at high temperature, and isn't the crystal's.", "An elastically stable crystal can still have unstable vibrations.", "The values leave out spin–orbit coupling.", "The remaining notes are on the crystal's structure and ground state.", "With spin–orbit coupling a gap in r²SCAN is usually too narrow, so it needn't be nearer the real one than the gap without."], "values": {"bulk_modulus_GPa": 61.0, "shear_modulus_GPa": 24.2, "young_modulus_GPa": 64.0, "poisson_ratio": 0.33, "elastically_stable": true, "elastic_constants_GPa": {"C11": 113, "C12": 66.6, "C13": 25.8, "C33": 98.4, "C44": 18.6, "C14": 3.1}, "density_g_per_cm3": 5.6, "hydrostatic_bulk_modulus_GPa": 59.8, "bulk_modulus_bounds_GPa": [59.8, 62.2], "shear_modulus_bounds_GPa": [22.6, 25.7], "universal_anisotropy_index": 0.74, "bulk_over_shear_modulus": 2.53, "young_moduli_along_x_y_z_GPa": [70.7, 70.7, 91.0], "linear_compressibilities_along_x_y_z_per_TPa": [4.45, 4.45, 7.83], "longitudinal_sound_speed_km_per_s": 4.08, "transverse_sound_speed_km_per_s": 2.08, "mean_sound_speed_km_per_s": 2.33, "debye_temperature_K": 272, "minimum_lattice_thermal_conductivity_W_per_m_K": 0.7}, "structure": {"cell": {"a": 5.433, "c": 23.368}, "sites": [["Sr", "3a", 0, 0, 0], ["Bi", "6c", 0, 0, 0.2178], ["Al", "6c", 0, 0, 0.4254], ["O", "3b", 0, 0, 0.5], ["O", "18f", 0.0094, 0.3777, 0.0681]], "relaxed_in": "r²SCAN", "starting_structure": "a calculated one from the Open Quantum Materials Database"}, "ground_state": {"method": "r²SCAN", "program": "dft", "energy_above_hull_meV_per_atom": 63, "magnetic_order": "none"}, "notes_on_the_results": {"notes": ["The remaining notes are on the crystal's structure and ground state.", "Without spin–orbit coupling, a wide gap in r²SCAN of an oxide of Bi is typically within about 10% of the measured edge of absorption."]}, "run_times": {"this_property": ["r²SCAN relaxation in a fixed cell for the elastic constants, 4 runs (12 atoms, 108 k-points): from 10 s to 30 s (both of those: 6 steps) on 16 vCPUs, summing to 79 s.", "r²SCAN relaxation in a fixed cell for the elastic constants (12 atoms, 108 k-points, 1 step): 18 s on 4 vCPUs (Intel Xeon).", "Together these used 22 vCPU-minutes."]}}